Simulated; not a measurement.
{"formula": "C11H12N2O3S", "space_group": "P-1", "property": "electric field gradients and quadrupole couplings", "method": {"name": "r²SCAN+rVV10", "program": "dft", "known_error": "In our tests on 74 crystals, 83 quadrupole couplings of various elements lay typically 10% from the measured ones, and within 25% four times in five, though small ones can be far off."}, "notes": ["The gradients are for atoms at rest. Vzz is the tensor's principal value of largest size. A coupling is the size of eQVzz/h, for the isotope's tabulated quadrupole moment Q (Stone, IAEA, INDC(NDS)-0833, 2021). A site's number counts its element's sites in the structure's order.", "Our tests had no ²H, and no ¹⁴N in a molecule. Where water or a CH₃, NH₃ or NH₄ group turns, a measured coupling is an average, and can be far smaller.", "The remaining notes are on the crystal's structure and ground state.", "In a crystal of molecules, the gap in r²SCAN+rVV10 was typically 35 to 45% narrower than by G₀W₀ in our tests."], "caution": "Some of these results are doubtful; see the notes after them.", "structure": {"cell": {"a": 6.931, "b": 8.055, "c": 10.58, "alpha": 87.19, "beta": 76.15, "gamma": 71.47}, "sites": [["C", "2i", 0.1203, 0.482, 0.1239], ["C", "2i", 0.1766, 0.0574, 0.8309], ["C", "2i", 0.173, 0.1141, 0.705], ["C", "2i", 0.198, 0.883, 0.8596], ["C", "2i", 0.1909, 0.9967, 0.6079], ["C", "2i", 0.2185, 0.7648, 0.7626], ["C", "2i", 0.2157, 0.8209, 0.6358], ["C", "2i", 0.2408, 0.6893, 0.5352], ["C", "2i", 0.2988, 0.3966, 0.1903], ["C", "2i", 0.3092, 0.2111, 0.2286], ["C", "2i", 0.343, 0.6398, 0.2949], ["H", "2i", -0.0305, 0.5061, 0.1932], ["H", "2i", 0.1358, 0.6057, 0.0842], ["H", "2i", 0.1301, 0.3969, 0.0443], ["H", "2i", 0.1673, 0.1474, 0.9066], ["H", "2i", 0.1583, 0.2494, 0.6812], ["H", "2i", 0.2044, 0.8389, 0.9576], ["H", "2i", 0.1851, 0.0448, 0.5112], ["H", "2i", 0.2428, 0.6276, 0.7831], ["H", "2i", 0.232, 0.4563, 0.3948], ["H", "2i", 0.3539, 0.8432, 0.3931], ["H", "2i", 0.3545, -0.011, 0.1515], ["H", "2i", 0.4458, 0.3886, 0.1197], ["O", "2i", 0.2051, 0.55, 0.5616], ["O", "2i", 0.3016, 0.1584, 0.3386], ["O", "2i", 0.3301, 0.1137, 0.126], ["N", "2i", 0.2856, 0.4968, 0.3039], ["N", "2i", 0.3112, 0.7332, 0.4081], ["S", "2i", 0.4557, 0.7114, 0.1526]], "relaxed_in": "r²SCAN+rVV10", "starting_structure": "a measured one from the Crystallography Open Database"}, "values": {"sites": {"C1": {"Vzz_1e21_V_per_m2": 1.35, "asymmetry": 0.01}, "C2": {"Vzz_1e21_V_per_m2": 3.52, "asymmetry": 0.07}, "C3": {"Vzz_1e21_V_per_m2": 3.12, "asymmetry": 0.05}, "C4": {"Vzz_1e21_V_per_m2": 2.99, "asymmetry": 0.07}, "C5": {"Vzz_1e21_V_per_m2": 3.35, "asymmetry": 0.15}, "C6": {"Vzz_1e21_V_per_m2": 3.26, "asymmetry": 0.13}, "C7": {"Vzz_1e21_V_per_m2": 1.98, "asymmetry": 0.85}, "C8": {"Vzz_1e21_V_per_m2": 3.43, "asymmetry": 0.83}, "C9": {"Vzz_1e21_V_per_m2": 3.01, "asymmetry": 0.39}, "C10": {"Vzz_1e21_V_per_m2": 3.76, "asymmetry": 0.83}, "C11": {"Vzz_1e21_V_per_m2": 2.42, "asymmetry": 0.86}, "H1": {"Vzz_1e21_V_per_m2": 2.79, "asymmetry": 0.02, "isotope": "2H", "quadrupole_coupling_size_MHz": 0.193, "highest_NQR_line_MHz": 0.145}, "H2": {"Vzz_1e21_V_per_m2": 2.81, "asymmetry": 0.03, "isotope": "2H", "quadrupole_coupling_size_MHz": 0.195, "highest_NQR_line_MHz": 0.147}, "H3": {"Vzz_1e21_V_per_m2": 2.85, "asymmetry": 0.04, "isotope": "2H", "quadrupole_coupling_size_MHz": 0.197, "highest_NQR_line_MHz": 0.15}, "H4": {"Vzz_1e21_V_per_m2": 2.88, "asymmetry": 0.04, "isotope": "2H", "quadrupole_coupling_size_MHz": 0.199, "highest_NQR_line_MHz": 0.151}, "H5": {"Vzz_1e21_V_per_m2": 2.84, "asymmetry": 0.06, "isotope": "2H", "quadrupole_coupling_size_MHz": 0.196, "highest_NQR_line_MHz": 0.15}, "H6": {"Vzz_1e21_V_per_m2": 2.82, "asymmetry": 0.06, "isotope": "2H", "quadrupole_coupling_size_MHz": 0.195, "highest_NQR_line_MHz": 0.149}, "H7": {"Vzz_1e21_V_per_m2": 2.77, "asymmetry": 0.08, "isotope": "2H", "quadrupole_coupling_size_MHz": 0.191, "highest_NQR_line_MHz": 0.148}, "H8": {"Vzz_1e21_V_per_m2": 2.85, "asymmetry": 0.04, "isotope": "2H", "quadrupole_coupling_size_MHz": 0.197, "highest_NQR_line_MHz": 0.149}, "H9": {"Vzz_1e21_V_per_m2": 3.11, "asymmetry": 0.17, "isotope": "2H", "quadrupole_coupling_size_MHz": 0.215, "highest_NQR_line_MHz": 0.17}, "H10": {"Vzz_1e21_V_per_m2": 3.39, "asymmetry": 0.19, "isotope": "2H", "quadrupole_coupling_size_MHz": 0.234, "highest_NQR_line_MHz": 0.187}, "H11": {"Vzz_1e21_V_per_m2": 2.9, "asymmetry": 0.13, "isotope": "2H", "quadrupole_coupling_size_MHz": 0.2, "highest_NQR_line_MHz": 0.157}, "H12": {"Vzz_1e21_V_per_m2": 2.57, "asymmetry": 0.06, "isotope": "2H", "quadrupole_coupling_size_MHz": 0.178, "highest_NQR_line_MHz": 0.136}, "O1": {"Vzz_1e21_V_per_m2": -15.3, "asymmetry": 0.13, "isotope": "17O", "quadrupole_coupling_size_MHz": 9.5, "highest_NQR_line_MHz": 2.84}, "O2": {"Vzz_1e21_V_per_m2": -14.2, "asymmetry": 0.07, "isotope": "17O", "quadrupole_coupling_size_MHz": 8.76, "highest_NQR_line_MHz": 2.63}, "O3": {"Vzz_1e21_V_per_m2": 13.0, "asymmetry": 0.37, "isotope": "17O", "quadrupole_coupling_size_MHz": 8.08, "highest_NQR_line_MHz": 2.36}, "N1": {"Vzz_1e21_V_per_m2": -6.52, "asymmetry": 0.48, "Vzz_axis": "at 89° to the line to its nearest atom, an H", "isotope": "14N", "quadrupole_coupling_size_MHz": 3.22, "highest_NQR_line_MHz": 2.81}, "N2": {"Vzz_1e21_V_per_m2": -7.15, "asymmetry": 0.36, "Vzz_axis": "at 89° to the line to its nearest atom, an H", "isotope": "14N", "quadrupole_coupling_size_MHz": 3.53, "highest_NQR_line_MHz": 2.97}, "S": {"Vzz_1e21_V_per_m2": 20.8, "asymmetry": 0.7, "isotope": "33S", "quadrupole_coupling_size_MHz": 34.9, "highest_NQR_line_MHz": 18.8}}}, "ground_state": {"method": "r²SCAN+rVV10", "program": "dft", "energy_above_hull_meV_per_atom": 168, "magnetic_order": "none"}, "notes_on_the_results": {"notes": ["By Löwdin's projections, N1's p orbital along the axis of Vzz holds 1.55 electrons, and the two across it 1.24 each on average; N2's p orbital along the axis of Vzz holds 1.57 electrons, and the two across it 1.24 each on average. These counts move charge from anions to cations, so they compare only between sites with like neighbours, and to about 0.03 electron. In our tests such counts followed large changes of a gradient, but not always those of about 10%.", "Where the asymmetry is near 1, Vzz's sign and axis say little.", "The remaining notes are on the crystal's structure and ground state.", "Its volume ends 8% smaller than in the measured structure from which it began. The calculation leaves out thermal and zero-point expansion."]}, "run_times": {"this_property": ["r²SCAN+rVV10 single point with electric field gradients (58 atoms, 80 k-points): 41 s on 16 vCPUs (Intel Xeon).", "r²SCAN+rVV10 single point (58 atoms, 80 k-points): 63 s on 16 vCPUs (Intel Xeon).", "Together these used 28 vCPU-minutes."]}}